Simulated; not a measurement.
{"subject": "Diffusion of Ni in place of Rh, with one Rh vacancy, along the Σ3 (111)[1-10] symmetric tilt boundary of RhAl (CsCl type)", "series": ["Vacancies, alone or with a guest, diffusing along the Σ3 (111)[1-10] symmetric tilt boundary of RhAl (CsCl type), in which the moving element changes", "Diffusion of Ni in place of Rh, with one Rh vacancy, along grain boundaries of RhAl (CsCl type), in which the boundary changes"], "method": "Plane-wave PAW r²SCAN, at a cutoff of 480 eV, with no spin–orbit coupling, zero-point energy, tunnelling or entropy. The periodic cell has 112 sites and one defect, 8.4 Å from its images. Its size is fixed, as are the atoms at its second boundary, 12.4 Å away. The perfect crystal's cell has 128 sites, and meshes that are about as dense. A learned potential proposed the defect's forms and the hops between them, some of several atoms at once, within about 4.5 Å of the boundary. An optimiser of ours then relaxed on r²SCAN's forces the forms that might be lowest, and the forms and saddles of the lowest routes, aiming at 0.03 eV/Å, on 6 k-points and with a Gaussian smearing of 0.25 eV. It passed by those of the host's hops that the potential, corrected by the case's DFT results, put about 0.3 eV or more under their route's top. Hops in which atoms pass from site to site in a ring round the cell, or that take an antisite about half its width from the rest of the defect, were left out. Each relaxed hop was traced from end to end, in steps that move no atom by more than about 1 Å, so a short one may have no points but its ends and its top. No frequencies were calculated. Each energy is a single point on 39 k-points, with a search for lower electronic states, extrapolated from a smearing of 0.15 eV. There the program solves a few k-points and interpolates to the rest, and the search's trials take a coarser mesh. The other methods are such single points on r²SCAN's deciding structures, on 39 k-points, scaled to their own volume of RhAl: PBEsol (360 eV, lengths × 0.9977) and RPBE (360 eV, lengths × 1.0142). Lengths, charges and moments are r²SCAN's. A route is a chain of hops that carries Ni on without end, at least partly along the named direction, and its migration barrier is its highest point over that defect's lowest form. A guest and its vacancy or extra atom travel together, within about half the cell's width, so routes on which they part are left out. Of the host's atoms only Rh was sent from site to site, so forms and routes with antisites weren't sought, though any that turned up count. They could raise or lower the barrier. Each migration barrier counts from the lowest state in its own cell, so where the boundary binds the mover it can have a higher one than the crystal and still carry more.", "known_errors": "In random cases without a gap, a second search, twice as hard and on another potential, changed the easiest direction's value by 0.03 eV on average (2% of the mean value), and by over 0.1 eV in 4 of 32, and the other direction's by 0.02 eV on average (1% of the mean value), and by over 0.1 eV in 3 of 32. In tests, mostly of metals' grain boundaries, a new search in a cell of about twice the area changed the easiest direction's value by 0.15 eV on average (8% of the mean value), and by over 0.1 eV in 7 of 12, and the other direction's by 0.13 eV on average (6% of the mean value), and by over 0.1 eV in 3 of 11. One ordered boundary or interface at 0 K isn't a real one, which is more disordered and has many routes. ", "lab_check": "Too few measurements could be compared to pass or fail our migration barriers in conducting compounds. The mean error of r²SCAN was 1.56 eV for 3 loosely measured activation energies of guests in films of TiN (205% of their size, with all of ours too high). Such measurements disagree widely, and a film may have open gaps between its grains.", "clean_boundary": {"method": "r²SCAN", "crystal": "CsCl type", "sigma": 3, "disorientation_deg": 60.0, "energy_J_m2": 1.667, "excess_volume_A": 0.4, "work_of_separation_J_m2": 3.26, "roomiest_hole_radius_A": 2.08, "roomiest_hole_radius_in_the_bulk_A": 1.67, "repeat_in_coincidence_cells": 1, "found_by": "A search of 989 trials on interatomic potentials, ranked by the learned PET-MAD, varied the grains' slide, the boundary's number of atoms and its repeat, at the crystal's composition. r²SCAN relaxed the lowest candidates, and this is the lowest of those that ended soundly, or the simplest that ties with it."}, "doubts": ["Some of these results are doubtful; see the notes after them."], "in_the_perfect_crystal": [{"defect": "Ni in place of Rh, with one Rh vacancy", "searched": {"PET-MAD": {"starts": 20, "forms": 4, "paths": 14}, "r²SCAN": {"forms": 4, "paths": 2, "further_tops_looked_at": 1}}, "forms": [{"form": "A", "Ni": {"neighbours_A": {"Al": [2.52, 2.52, 2.52, 2.52, 2.55, 2.55, 2.55, 2.55], "Rh": [2.9, 2.95, 2.95, 2.95, 2.95]}, "next_atom_beyond_those_A": 4.17, "Voronoi_volume_A3": 12.7, "from_the_nearest_Rh_site_A": 0.05, "Bader_charge_e": -1.66, "moment_muB": 0.0}, "emptiest_Rh_site_before_it_was_emptied": {"neighbours_A": {"Al": [2.58, 2.58, 2.58, 2.58, 2.58, 2.58, 2.58, 2.58], "Rh": [2.98, 2.98, 2.98, 2.98, 2.98, 2.98]}, "next_atom_beyond_those_A": 4.21, "Voronoi_volume_A3": 13.2}, "nearest_atom_to_that_site_now_A": 2.47, "Ni_to_that_A": 3.03, "over_the_lowest_form_eV": {"r²SCAN": 0.0}}, {"form": "B", "Ni": {"neighbours_A": {"Al": [2.55, 2.55, 2.55, 2.55, 2.56, 2.56, 2.57, 2.57], "Rh": [2.95, 2.95, 2.95, 2.95, 2.99, 2.99]}, "next_atom_beyond_those_A": 4.19, "Voronoi_volume_A3": 12.9, "from_the_nearest_Rh_site_A": 0.03, "Bader_charge_e": -1.16, "moment_muB": 0.0}, "emptiest_Rh_site_before_it_was_emptied": {"neighbours_A": {"Al": [2.58, 2.58, 2.58, 2.58, 2.58, 2.58, 2.58, 2.58], "Rh": [2.98, 2.98, 2.98, 2.98, 2.98, 2.98]}, "next_atom_beyond_those_A": 4.21, "Voronoi_volume_A3": 13.2}, "nearest_atom_to_that_site_now_A": 2.46, "Ni_to_that_A": 4.19, "over_the_lowest_form_eV": {"r²SCAN": 0.14}}], "main_hops": [{"hop": 1, "between_forms": ["A", "A"], "atoms_that_move_A": [["Ni", 3.07]], "Ni_at_the_top": {"neighbours_A": {"Al": [2.26, 2.26, 2.26, 2.26]}, "next_atom_beyond_those_A": 3.31, "Voronoi_volume_A3": 16.2, "Bader_charge_e": -1.3, "moment_muB": 0.0}, "top_over_its_two_ends_eV": {"r²SCAN": [3.06, 3.06]}, "top_over_the_lowest_form_eV": {"r²SCAN": 3.06}}, {"hop": 2, "between_forms": ["A", "B"], "atoms_that_move_A": [["Rh", 3.03]], "Rh_at_the_top": {"neighbours_A": {"Al": [2.31, 2.31, 2.32, 2.33]}, "next_atom_beyond_those_A": 3.29, "Voronoi_volume_A3": 16.8, "Bader_charge_e": -1.77, "moment_muB": -0.0}, "top_over_its_two_ends_eV": {"r²SCAN": [3.65, 3.51]}, "top_over_the_lowest_form_eV": {"r²SCAN": 3.65}}], "lowest_route_in_any_direction": {"hops_in_a_repeat": 5, "repeat_A": 2.98, "highest_hop": 2, "migration_barrier_eV": {"r²SCAN": 3.65, "PBEsol": 3.58, "RPBE": 3.2}}}], "at_the_boundary": [{"defect": "Ni in place of Rh, with one Rh vacancy", "searched": {"PET-MAD": {"starts": 47, "forms": 30, "paths": 49}, "r²SCAN": {"forms": 8, "paths": 3}}, "forms": [{"form": "A", "Ni": {"height_A": 2.02, "neighbours_A": {"Al": [2.46, 2.51, 2.51, 2.51, 2.52, 2.52, 2.52], "Rh": [2.92, 2.92, 2.92, 3.12, 3.13, 3.16]}, "next_atom_beyond_those_A": 3.93, "Voronoi_volume_A3": 13.9, "from_the_nearest_Rh_site_A": 0.08, "moment_muB": -0.0}, "emptiest_Rh_site_before_it_was_emptied": {"height_A": 1.93, "neighbours_A": {"Al": [2.53, 2.53, 2.53, 2.55, 2.55, 2.55, 2.55], "Rh": [2.99, 2.99, 2.99, 3.11, 3.11, 3.11]}, "next_atom_beyond_those_A": 3.87, "Voronoi_volume_A3": 14.4}, "nearest_atom_to_that_site_now_A": 2.39, "Ni_to_that_A": 5.77, "over_the_lowest_form_eV": {"r²SCAN": 0.0}}, {"form": "B", "Ni": {"height_A": 3.69, "neighbours_A": {"Al": [2.4, 2.49, 2.51, 2.51, 2.54, 2.58, 2.61, 2.61], "Rh": [2.9, 2.93, 2.94, 2.98, 2.99]}, "next_atom_beyond_those_A": 4.15, "Voronoi_volume_A3": 12.7, "from_the_nearest_Rh_site_A": 0.04, "moment_muB": 0.0}, "emptiest_Rh_site_before_it_was_emptied": {"height_A": 1.93, "neighbours_A": {"Al": [2.53, 2.53, 2.53, 2.55, 2.55, 2.55, 2.55], "Rh": [2.99, 2.99, 2.99, 3.11, 3.11, 3.11]}, "next_atom_beyond_those_A": 3.87, "Voronoi_volume_A3": 14.4}, "nearest_atom_to_that_site_now_A": 2.37, "Ni_to_that_A": 3.04, "over_the_lowest_form_eV": {"r²SCAN": 0.0}}, {"form": "C", "Ni": {"height_A": 1.99, "neighbours_A": {"Al": [2.49, 2.51, 2.51, 2.53, 2.53, 2.57, 2.57], "Rh": [2.94, 2.94, 2.94, 3.11, 3.12, 3.13]}, "next_atom_beyond_those_A": 3.92, "Voronoi_volume_A3": 14.2, "from_the_nearest_Rh_site_A": 0.06, "moment_muB": 0.0}, "emptiest_Rh_site_before_it_was_emptied": {"height_A": 1.93, "neighbours_A": {"Al": [2.53, 2.53, 2.53, 2.55, 2.55, 2.55, 2.55], "Rh": [2.99, 2.99, 2.99, 3.11, 3.11, 3.11]}, "next_atom_beyond_those_A": 3.87, "Voronoi_volume_A3": 14.4}, "nearest_atom_to_that_site_now_A": 2.37, "Ni_to_that_A": 4.21, "over_the_lowest_form_eV": {"r²SCAN": 0.01}}, {"form": "D", "Ni": {"height_A": 3.69, "neighbours_A": {"Al": [2.41, 2.49, 2.54, 2.54, 2.54, 2.62, 2.63, 2.63], "Rh": [2.93, 2.93, 2.93, 3.0, 3.0, 3.01]}, "next_atom_beyond_those_A": 4.15, "Voronoi_volume_A3": 12.8, "from_the_nearest_Rh_site_A": 0.01, "moment_muB": 0.0}, "emptiest_Rh_site_before_it_was_emptied": {"height_A": 1.93, "neighbours_A": {"Al": [2.53, 2.53, 2.53, 2.55, 2.55, 2.55, 2.55], "Rh": [2.99, 2.99, 2.99, 3.11, 3.11, 3.11]}, "next_atom_beyond_those_A": 3.87, "Voronoi_volume_A3": 14.4}, "nearest_atom_to_that_site_now_A": 2.37, "Ni_to_that_A": 5.17, "over_the_lowest_form_eV": {"r²SCAN": 0.11}}, {"form": "E", "Ni": {"height_A": 1.28, "neighbours_A": {"Al": [2.32, 2.41, 2.59, 2.69, 2.73], "Rh": [2.51, 2.8, 2.92, 2.94, 2.95]}, "next_atom_beyond_those_A": 3.93, "Voronoi_volume_A3": 16.8, "from_the_nearest_Rh_site_A": 2.4, "moment_muB": -0.0}, "antisites": ["Ni on Al, 2.5 Å from the empty site"], "atoms_between_sites": ["Al"], "element_of_the_empty_site": "Rh", "emptiest_Rh_site_before_it_was_emptied": {"height_A": 1.93, "neighbours_A": {"Al": [2.53, 2.53, 2.53, 2.55, 2.55, 2.55, 2.55], "Rh": [2.99, 2.99, 2.99, 3.11, 3.11, 3.11]}, "next_atom_beyond_those_A": 3.87, "Voronoi_volume_A3": 14.4}, "nearest_atom_to_that_site_now_A": 2.34, "Ni_to_that_A": 2.52, "host_atoms_well_off_their_sites": 1, "over_the_lowest_form_eV": {"r²SCAN": 1.78}}], "main_hops": [{"hop": 1, "between_forms": ["one that isn't listed", "C"], "atoms_that_move_A": [["Rh", 3.14]], "Rh_at_the_top": {"height_A": 0.3, "neighbours_A": {"Al": [2.41, 2.44, 2.59, 2.61, 2.67], "Rh": [2.66]}, "next_atom_beyond_those_A": 3.19, "Voronoi_volume_A3": 18.4, "moment_muB": -0.0}, "top_over_the_lowest_form_eV": {"r²SCAN": 2.0}}, {"hop": 2, "between_forms": ["C", "E"], "atoms_that_move_A": [["Ni", 2.52], ["Al", 2.46]], "Ni_at_the_top": {"height_A": 1.12, "neighbours_A": {"Al": [2.45, 2.48, 2.51, 2.63, 2.75], "Rh": [2.62, 2.66, 2.89]}, "next_atom_beyond_those_A": 3.1, "Voronoi_volume_A3": 16.1, "moment_muB": 0.36}, "top_over_its_two_ends_eV": {"r²SCAN": [2.1, 0.32]}, "top_over_the_lowest_form_eV": {"r²SCAN": 2.1}}], "lowest_route_along_[1-10]": {"hops_in_a_repeat": 8, "repeat_A": {"[1-10]": 2.11, "[11-2]": 3.65}, "highest_hop": 2, "migration_barrier_eV": {"r²SCAN": 2.1, "PBEsol": 1.92, "RPBE": 1.73}}, "lowest_route_along_[11-2]": {"hops_in_a_repeat": 8, "repeat_A": {"[1-10]": 2.11, "[11-2]": 3.65}, "highest_hop": 2, "migration_barrier_eV": {"r²SCAN": 2.1, "PBEsol": 1.92, "RPBE": 1.73}}}], "result": {"in the perfect crystal": {"migration_barrier_eV": {"r²SCAN": 3.65, "PBEsol": 3.58, "RPBE": 3.2}}, "along [1-10]": {"migration_barrier_eV": {"r²SCAN": 2.1, "PBEsol": 1.92, "RPBE": 1.73}}, "along [11-2]": {"migration_barrier_eV": {"r²SCAN": 2.1, "PBEsol": 1.92, "RPBE": 1.73}}, "segregation_energy_eV_negative_if_bound": {"r²SCAN": -0.2, "PBEsol": -0.19, "RPBE": -0.15}, "easiest_top_over_the_lowest_state_in_the_perfect_crystal_eV": {"r²SCAN": 1.9, "PBEsol": 1.73, "RPBE": 1.58}, "easiest_direction_less_the_perfect_crystal_eV": {"r²SCAN": -1.55, "PBEsol": -1.66, "RPBE": -1.48}, "agreement": "The methods agree on the sign. In r²SCAN, PBEsol and RPBE the migration barrier is lower along the boundary. They span 0.18 eV, or 11% of the largest.", "with_the_segregation_energy_counted": {"about": "That difference plus the segregation energy is the change in the activation energy of the flux that this defect carries, while it's dilute and in equilibrium with the perfect crystal. A strongly bound one soon fills its sites, and then gains less. Another defect may carry more.", "easiest_direction_less_the_perfect_crystal_eV": {"r²SCAN": -1.75, "PBEsol": -1.85, "RPBE": -1.62}, "agreement": "The methods agree on the sign. In r²SCAN, PBEsol and RPBE that flux has a lower activation energy along the boundary. They span 0.23 eV, or 12% of the largest."}, "log10_rates": {"about": "The common logarithm of (kT/h) exp(−E/kT), per second, with that migration barrier as E. The prefactor is assumed, and entropies and correlation are left out, so it may be off by a few powers of ten. It's for a defect that is already there.", "at_100_C": {"easiest direction": {"r²SCAN": -15.5, "PBEsol": -13.0, "RPBE": -10.5, "spread": 5.0}, "perfect crystal": {"r²SCAN": -36.4, "PBEsol": -35.5, "RPBE": -30.3, "spread": 6.1}}, "at_400_C": {"easiest direction": {"r²SCAN": -2.6, "PBEsol": -1.2, "RPBE": 0.2, "spread": 2.8}, "perfect crystal": {"r²SCAN": -14.2, "PBEsol": -13.7, "RPBE": -10.8, "spread": 3.4}}}}, "structures": {"of": "Ni in place of Rh, with one Rh vacancy, at the boundary, relaxed in r²SCAN", "cell_A": [[8.4246, 0.0, 0.0], [4.2123, 7.2959, 0.0], [0.0, 0.0, 24.8671]], "boundary_at_z_A": 12.43, "symbols": "Al Al Al Al Al Al Al Al Rh Rh Rh Rh Rh Rh Rh Rh Rh Rh Rh Rh Al Al Al Al Al Al Al Al Al Al Al Al Al Al Al Al Al Al Al Al Al Al Al Al Al Al Al Al Al Al Al Al Al Al Al Al Al Al Al Al Al Al Al Al Al Al Al Al Rh Rh Rh Rh Rh Rh Rh Rh Rh Rh Rh Rh Rh Rh Rh Rh Rh Rh Rh Rh Rh Rh Rh Rh Rh Rh Rh Rh Rh Rh Rh Rh Rh Rh Rh Rh Rh Rh Rh Rh Rh Rh Ni", "lowest_form_A": [[0.0, 0.0, 1.22], [0.0, 0.0, 23.64], [2.11, 3.65, 1.22], [2.11, 3.65, 23.64], [4.21, 0.0, 1.22], [4.21, 0.0, 23.64], [6.32, 3.65, 1.22], [6.32, 3.65, 23.64], [2.11, 1.22, 0.0], [4.21, 2.43, 1.93], [4.21, 2.43, 22.93], [4.21, 4.86, 0.0], [6.32, 6.08, 1.93], [6.32, 6.08, 22.93], [6.32, 1.22, 0.0], [8.43, 2.43, 1.93], [8.43, 2.43, 22.93], [8.43, 4.86, 0.0], [10.53, 6.08, 1.93], [10.53, 6.08, 22.93], [2.11, 1.22, 2.71], [4.21, 2.43, 4.49], [0.0, -0.0, 6.23], [2.11, 1.21, 7.95], [4.2, 2.43, 9.74], [0.04, 0.03, 11.24], [-0.01, -0.15, 13.68], [4.21, 2.45, 15.14], [2.1, 1.22, 16.9], [-0.0, -0.0, 18.64], [4.21, 2.43, 20.38], [2.11, 1.22, 22.15], [4.21, 4.86, 2.72], [6.32, 6.08, 4.49], [2.11, 3.65, 6.23], [4.21, 4.86, 7.98], [6.31, 6.08, 9.74], [2.09, 3.59, 11.24], [2.23, 3.72, 13.67], [6.29, 6.06, 15.14], [4.21, 4.86, 16.81], [2.1, 3.65, 18.64], [6.32, 6.08, 20.38], [4.21, 4.86, 22.14], [6.32, 1.22, 2.71], [8.43, 2.43, 4.48], [4.21, -0.0, 6.22], [6.32, 1.21, 7.97], [8.44, 2.42, 9.74], [4.18, 0.01, 11.21], [4.22, -0.01, 13.66], [8.43, 2.42, 15.12], [6.32, 1.22, 16.9], [4.21, -0.0, 18.64], [8.42, 2.43, 20.38], [6.32, 1.22, 22.15], [8.43, 4.86, 2.71], [10.53, 6.08, 4.49], [6.32, 3.64, 6.23], [8.43, 4.86, 7.97], [10.54, 6.07, 9.75], [6.34, 3.63, 11.23], [6.21, 3.71, 13.67], [10.56, 6.06, 15.14], [8.42, 4.85, 16.9], [6.32, 3.65, 18.64], [10.53, 6.08, 20.38], [8.43, 4.86, 22.15], [-0.0, -0.0, 3.68], [2.1, 1.22, 5.36], [4.21, 2.42, 7.09], [0.02, -0.0, 8.78], [4.2, 2.39, 12.42], [2.1, 1.21, 14.34], [0.0, 0.01, 16.1], [4.21, 2.44, 17.78], [2.12, 1.21, 19.5], [0.0, 0.0, 21.19], [2.11, 3.65, 3.68], [4.21, 4.86, 5.37], [6.32, 6.08, 7.09], [2.11, 3.63, 8.78], [4.21, 4.86, 10.55], [6.35, 6.11, 12.42], [2.09, 3.64, 16.1], [6.31, 6.07, 17.78], [4.21, 4.86, 19.49], [2.11, 3.65, 21.19], [4.21, -0.0, 3.68], [6.32, 1.22, 5.37], [8.43, 2.43, 7.09], [4.2, 0.0, 8.77], [6.32, 1.2, 10.5], [8.43, 2.43, 12.42], [6.32, 1.22, 14.35], [4.21, -0.0, 16.11], [8.42, 2.43, 17.82], [6.31, 1.21, 19.5], [4.21, -0.0, 21.19], [6.32, 3.65, 3.68], [8.42, 4.86, 5.37], [10.53, 6.08, 7.09], [6.32, 3.64, 8.77], [8.43, 4.86, 10.5], [10.49, 6.1, 12.43], [8.42, 4.85, 14.35], [6.33, 3.64, 16.1], [10.54, 6.07, 17.78], [8.42, 4.87, 19.51], [6.32, 3.65, 21.18], [2.11, 1.21, 10.42]], "top_of_the_easiest_route_A": [[0.0, 0.0, 1.22], [0.0, 0.0, 23.64], [2.11, 3.65, 1.22], [2.11, 3.65, 23.64], [4.21, 0.0, 1.22], [4.21, 0.0, 23.64], [6.32, 3.65, 1.22], [6.32, 3.65, 23.64], [2.11, 1.22, 0.0], [4.21, 2.43, 1.93], [4.21, 2.43, 22.93], [4.21, 4.86, 0.0], [6.32, 6.08, 1.93], [6.32, 6.08, 22.93], [6.32, 1.22, 0.0], [8.43, 2.43, 1.93], [8.43, 2.43, 22.93], [8.43, 4.86, 0.0], [10.53, 6.08, 1.93], [10.53, 6.08, 22.93], [2.09, 1.23, 2.72], [4.16, 2.46, 4.49], [-0.06, 0.03, 6.21], [2.02, 1.3, 8.06], [4.06, 2.57, 9.78], [0.02, 0.02, 11.18], [0.12, -0.13, 13.65], [4.33, 2.34, 15.18], [2.2, 1.16, 16.9], [0.07, -0.04, 18.65], [4.25, 2.4, 20.39], [2.12, 1.21, 22.16], [4.2, 4.87, 2.72], [6.27, 6.11, 4.49], [2.04, 3.68, 6.26], [4.1, 4.9, 8.04], [6.06, 6.19, 9.68], [0.84, 4.27, 11.87], [2.49, 3.48, 13.48], [6.45, 6.01, 15.14], [4.3, 4.8, 16.92], [2.17, 3.6, 18.63], [6.36, 6.05, 20.39], [4.23, 4.86, 22.16], [6.3, 1.23, 2.71], [8.39, 2.45, 4.49], [4.14, 0.05, 6.21], [6.23, 1.27, 7.95], [8.41, 2.48, 9.82], [3.92, 0.19, 11.14], [4.34, -0.09, 13.62], [8.54, 2.35, 15.16], [6.41, 1.16, 16.94], [4.28, -0.05, 18.65], [8.47, 2.41, 20.39], [6.33, 1.21, 22.16], [8.41, 4.87, 2.7], [10.49, 6.1, 4.48], [6.24, 3.69, 6.22], [8.36, 4.9, 7.79], [10.49, 6.09, 9.79], [6.19, 3.75, 11.18], [6.43, 3.57, 13.66], [10.64, 6.0, 15.16], [8.52, 4.8, 16.92], [6.39, 3.61, 18.66], [10.57, 6.05, 20.39], [8.44, 4.86, 22.16], [-0.03, 0.02, 3.67], [2.06, 1.25, 5.36], [4.11, 2.5, 7.07], [-0.12, 0.06, 8.74], [4.49, 2.26, 12.56], [2.21, 1.14, 14.32], [0.11, -0.07, 16.12], [4.29, 2.38, 17.8], [2.16, 1.18, 19.5], [0.03, -0.02, 21.19], [2.07, 3.67, 3.68], [4.16, 4.89, 5.35], [6.23, 6.13, 7.09], [1.97, 3.73, 8.82], [6.41, 6.02, 12.45], [4.34, 4.79, 14.39], [2.21, 3.58, 16.07], [6.4, 6.03, 17.8], [4.26, 4.83, 19.51], [2.14, 3.63, 21.19], [4.18, 0.02, 3.67], [6.26, 1.25, 5.35], [8.34, 2.46, 7.04], [4.14, 0.14, 8.7], [6.26, 1.24, 10.5], [8.26, 2.16, 12.57], [6.42, 1.14, 14.48], [4.29, -0.09, 16.11], [8.51, 2.38, 17.8], [6.37, 1.18, 19.51], [4.24, -0.02, 21.19], [6.29, 3.66, 3.67], [8.36, 4.9, 5.32], [10.47, 6.12, 7.04], [6.19, 3.66, 8.74], [8.14, 5.12, 10.15], [10.6, 6.23, 12.52], [8.58, 4.75, 14.33], [6.43, 3.6, 16.13], [10.61, 6.02, 17.79], [8.48, 4.83, 19.51], [6.35, 3.63, 21.19], [2.13, 2.28, 11.32]]}, "notes_on_the_results": {"doubts": ["For Ni in place of Rh, with one Rh vacancy, at the boundary: its route along [1-10] passes a form with an atom on another element's site, and such routes weren't sought systematically.", "For Ni in place of Rh, with one Rh vacancy, at the boundary: its route along [11-2] passes a form with an atom on another element's site, and such routes weren't sought systematically."]}, "run_times": ["search for forms and paths on the learned potential PET-MAD (111 atoms): 739 s on 16 vCPUs (AMD EPYC).", "force constants on the learned potential PET-MAD, from which DFT's optimiser starts, 6 runs (111 atoms): 25 to 92 s each on 8 vCPUs (AMD EPYC, Intel Xeon).", "r²SCAN relaxations of forms, paths and saddles in the DFT code, 6 runs (111 atoms): 15 to 74 s each on one H100.", "search for forms and paths on the learned potential PET-MAD, 7 runs (111 to 127 atoms): 3 to 155 s each on 8 vCPUs (AMD EPYC, Intel Xeon).", "r²SCAN single point, with a search for lower electronic states, in the DFT code, 13 runs (111 to 128 atoms): 24 to 37 s each on one H100.", "PBEsol stresses of the perfect crystal, for its lattice, in the DFT code (2 atoms): 10 s on 16 vCPUs (AMD EPYC).", "PBEsol single point, with a search for lower electronic states, in the DFT code, 5 runs (111 to 127 atoms): 18 to 20 s each on one H100.", "RPBE stresses of the perfect crystal, for its lattice, in the DFT code (2 atoms): 8 s on 16 vCPUs (AMD EPYC).", "RPBE single point, with a search for lower electronic states, in the DFT code, 5 runs (111 to 127 atoms): 19 to 32 s each on one H100.", "PBEsol single point, with a search for lower electronic states, in the DFT code (112 atoms): 338 s on 8 vCPUs (Intel Xeon).", "RPBE single point, with a search for lower electronic states, in the DFT code (112 atoms): 334 s on 8 vCPUs (AMD EPYC).", "r²SCAN relaxations of forms, paths and saddles in the DFT code, 5 runs (127 atoms): 636 to 1,329 s each on 8 vCPUs (AMD EPYC 9755).", "PBEsol single point, with a search for lower electronic states, in the DFT code (128 atoms): 87 s on 16 vCPUs (AMD EPYC).", "RPBE single point, with a search for lower electronic states, in the DFT code (128 atoms): 80 s on 16 vCPUs (AMD EPYC)."]}